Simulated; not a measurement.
{"formula": "C11H9AuCl3N", "space_group": "P-1", "property": "relaxed structure and formation energy", "method": {"name": "r²SCAN+rVV10", "program": "dft", "known_error": "On molecular and organic crystals with hydrogen in our tests, none with a Hubbard U, it put 14 formation energies 0.1 eV per atom below their measured enthalpies, and made volumes 5% too small, on average. Its competing phases and elements may have used any of our builds. Put on one zero, their energies agreed within 0.13 meV per atom in nine of ten, but about one magnetic run in fifty ended in another state."}, "notes": ["The values with spin–orbit coupling rest on a further run, with no atom moved. All the others leave it out.", "The hull is built from a list of measured and predicted phases of these elements, in the same method. Most of those were relaxed by a learned potential and then loosely by DFT, which in a few left the potential's cell as it was.", "In our tests the cohesive energies of 22 transition metals missed by 0.4 eV per atom on average, and a compound carries its elements' errors in proportion.", "The formation energy leaves out zero-point energy, which matters with so much hydrogen.", "The cohesive energy is relative to free atoms, and not to free molecules.", "An organic compound can lie far above the hull and still keep, since its bonds change only over high barriers.", "The groups are judged by their atoms' distances, and leave out bonds to metals.", "A label such as H1 counts that element's sites, in the structure's order.", "The formation energy is relative to N₂ molecules, H₂ molecules, fcc Au, graphite and Cl₂ molecules.", "Our list of phases has no other structure of this formula, so none was compared."], "caution": "Some of these results are doubtful; see the notes after them.", "structure": {"cell": {"a": 7.923, "b": 9.186, "c": 9.906, "alpha": 65.62, "beta": 82.87, "gamma": 68.61}, "sites": [["N", "2i", 0.0448, 0.3247, 0.2856], ["H", "2i", -0.0006, 0.7123, 0.2578], ["H", "2i", 0.1892, 0.5223, 0.9665], ["H", "2i", 0.2736, 0.1075, 0.3489], ["H", "2i", 0.3209, 0.5578, 0.3494], ["H", "2i", 0.2968, 0.2816, 0.6588], ["H", "2i", 0.2979, 0.8662, 0.015], ["H", "2i", 0.399, 0.9009, 0.2227], ["H", "2i", 0.464, 0.2498, 0.3888], ["H", "2i", 0.4967, 0.3471, 0.0772], ["Au", "2i", 0.101, 0.8228, 0.7051], ["C", "2i", 0.0363, 0.5075, 0.7424], ["C", "2i", 0.0638, 0.5777, 0.2815], ["C", "2i", 0.22, 0.2413, 0.3292], ["C", "2i", 0.2232, 0.4155, 0.8029], ["C", "2i", 0.2435, 0.4919, 0.3303], ["C", "2i", 0.2812, 0.4346, 0.9206], ["C", "2i", 0.3238, 0.3217, 0.3521], ["C", "2i", 0.3406, 0.2952, 0.7509], ["C", "2i", 0.4312, 0.7868, 0.0667], ["C", "2i", 0.4535, 0.334, 0.9845], ["C", "2i", 0.4884, 0.8059, 0.1836], ["Cl", "2i", 0.0403, 0.1385, 0.0898], ["Cl", "2i", 0.232, 0.7878, 0.4941], ["Cl", "2i", 0.2617, 0.9903, 0.6904]], "relaxed_in": "r²SCAN+rVV10", "before_relaxation": {"source": "a measured one from the Crystallography Open Database", "space_group": "P-1", "cell": {"a": 8.192, "b": 9.078, "c": 10.296, "alpha": 66.28, "beta": 83.74, "gamma": 68.02}, "sites": [["N", "2i", 0.0335, 0.3277, 0.2876], ["H", "2i", 0.0051, 0.7029, 0.2488], ["H", "2i", 0.1982, 0.4997, 0.9619], ["H", "2i", 0.2536, 0.1241, 0.3579], ["H", "2i", 0.2905, 0.5596, 0.3358], ["H", "2i", 0.3131, 0.287, 0.6734], ["H", "2i", 0.3232, 0.8531, 0.0272], ["H", "2i", 0.4076, 0.8749, 0.2235], ["H", "2i", 0.4228, 0.2632, 0.3849], ["H", "2i", 0.4791, 0.3332, 0.0664], ["Au", "2i", 0.1079, 0.8184, 0.7038], ["C", "2i", 0.0401, 0.5015, 0.7465], ["C", "2i", 0.0571, 0.5847, 0.2717], ["C", "2i", 0.2037, 0.2423, 0.3358], ["C", "2i", 0.2262, 0.4083, 0.8082], ["C", "2i", 0.2269, 0.5006, 0.3221], ["C", "2i", 0.2772, 0.4233, 0.9251], ["C", "2i", 0.3051, 0.3238, 0.3532], ["C", "2i", 0.3458, 0.2966, 0.7525], ["C", "2i", 0.4365, 0.7869, 0.0684], ["C", "2i", 0.4457, 0.3244, 0.9872], ["C", "2i", 0.4874, 0.7999, 0.1859], ["Cl", "2i", 0.0307, 0.1328, 0.1063], ["Cl", "2i", 0.2367, 0.7757, 0.5077], ["Cl", "2i", 0.2651, 0.981, 0.6926]]}}, "values": {"formation_energy_eV_per_atom": -0.1, "energy_above_hull_meV_per_atom": 211, "cohesive_energy_eV_per_atom": 4.83, "band_gap_eV": 1.86, "gap_is_direct": true, "least_direct_gap_eV": 1.86, "density_g_per_cm3": 2.49, "volume_Å3_per_atom": 12.22, "magnetic_order": "none", "formation_energy_with_spin_orbit_eV_per_atom": -0.102, "band_gap_with_spin_orbit_eV": 1.9, "least_direct_gap_with_spin_orbit_eV": 1.9, "covalent_groups_of_non_metals_per_formula_unit": {"C11H9N": 1}, "dimensions_of_bonding": 0, "is_polar": false, "nearest_neighbours_Å": {"H–C": 1.08, "N–C": 1.34, "C–C": 1.38, "N–Au": 2.05, "Au–Cl": 2.28}, "neighbours": {"N": "2 C at 1.34 and 1.35 Å (122° apart) and 1 Au at 2.05 Å", "H1, H2, H3, H4, H5, H6, H7, H8 and H9": "1 C at 1.08 to 1.09 Å", "Au": "1 N at 2.05 Å and 3 Cl (1 at 2.28, 1 at 2.29 and 1 at 2.31 Å) [AuNCl₃ square]", "C1": "1 N at 1.35 Å and 2 C at 1.40 and 1.47 Å", "C2, C5, C6, C7, C8, C9, C10 and C11": "1 H at 1.08 to 1.09 Å and 2 C at 1.38 to 1.40 Å (C–C–C 119 to 121°)", "C3": "1 H at 1.08 Å, 1 N at 1.34 Å and 1 C at 1.38 Å (N–C–C 121°)", "C4": "3 C (2 at 1.40 and 1 at 1.47 Å)", "Cl1, Cl2 and Cl3": "1 Au at 2.28 to 2.31 Å"}, "lowest_mixture_of_other_formulas": [{"formula": "C", "share_of_atoms": 0.41}, {"formula": "NH4(HCl)3Cl", "space_group": "R3c", "share_of_atoms": 0.32, "formation_energy_eV_per_atom": -0.674, "structure_is_by_analogy": true}, {"formula": "CH4", "space_group": "I-43m", "share_of_atoms": 0.15, "formation_energy_eV_per_atom": -0.258, "structure_is_from": "the Materials Project"}, {"formula": "NH4Cl", "space_group": "P-43m", "share_of_atoms": 0.08, "formation_energy_eV_per_atom": -0.706, "structure_is_from": "the Materials Project"}, {"formula": "Au", "share_of_atoms": 0.04}], "energy_above_that_mixture_meV_per_atom": 211}, "measured": ["Measured at 298 K: a = 8.192 Å, b = 9.078 Å, c = 10.296 Å, α = 66.28°, β = 83.74° and γ = 68.02° (Zhang et al., Acta Crystallographica E, 2007; COD 2213789). The relaxed volume is 5.9% smaller. In the measured cell, the relaxed fractional coordinates put every atom but H within 0.18 Å of its measured place, and every H within 0.32 Å. A measured place of H is often rough, above all where it was found with X-rays, which hardly see H and put it too near the atom that it is bonded to."], "notes_on_the_results": {"notes": ["DFT reaches this structure both by itself and after a learned potential has taken the relaxation's first steps. No distortion of lower symmetry was looked for, except any that an order of spins or orbitals brings, so the crystal may be unstable against one.", "Its volume ends 6% smaller than in the measured structure from which it began. The calculation leaves out thermal and zero-point expansion.", "The strongest bonds, judged by their lengths, form separate AuC₁₁NH₉Cl₃ groups, and the shortest contact between those is H–H at 2.54 Å. Between atoms other than H it is C–Cl at 3.34 Å.", "No moments survive from a start with parallel spins.", "The band gap is direct, at the zone-boundary point k = (0, 0.5, 0.5). The valence bands are as high at a point near k = (0.13, 0.4, 0.57), to within 0.01 eV. Here k is in the reciprocal axes of the conventional cell.", "In our tests on crystals of molecules, so narrow a gap in r²SCAN+rVV10 was typically 25 to 40% narrower than HSE06's."]}, "run_times": {"relaxation_and_ground_state": ["The learned potential PET-MAD, first guess at the structure, which DFT may not use (50 atoms): 43 s on 4 vCPUs (AMD EPYC).", "r²SCAN+rVV10 single point, 3 runs (50 atoms): from 7 s (12 k-points) to 14 s (18 k-points, spin-polarised) on 16 vCPUs (AMD EPYC), summing to 34 s.", "r²SCAN+rVV10 relaxation, 3 runs (50 atoms): from 19 s (72 k-points, 2 steps) to 55 s (18 k-points, 13 steps) on 16 vCPUs (AMD EPYC), summing to 95 s.", "r²SCAN+rVV10 single point with band energies, 2 runs (50 atoms, 18 k-points): 17 s (bands at 38 k-points) and 25 s (bands at 94 k-points) on 16 vCPUs (AMD EPYC).", "r²SCAN+rVV10+SOC single point with band energies (50 atoms, 12 k-points, bands at 15 k-points): 27 s on 16 vCPUs (AMD EPYC).", "Together these used 56 vCPU-minutes."]}}